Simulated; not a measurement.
{"formula": "BaSr6Ca", "space_group": "Pm-3", "property": "electric field gradients and quadrupole couplings", "method": {"name": "r²SCAN", "program": "dft", "known_error": "In our tests on 74 crystals, 83 quadrupole couplings of various elements lay typically 10% from the measured ones, and within 25% four times in five, though small ones can be far off."}, "notes": ["The gradients are for atoms at rest. Vzz is the tensor's principal value of largest size. A coupling is the size of eQVzz/h, for the isotope's tabulated quadrupole moment Q (Stone, IAEA, INDC(NDS)-0833, 2021)."], "values": {"sites": {"Ba": {"Vzz_1e21_V_per_m2": 0.0}, "Sr": {"Vzz_1e21_V_per_m2": 4.41, "asymmetry": 0.33, "Vzz_axis": "along ⟨100⟩ (towards a neighbouring Sr)", "isotope": "87Sr", "quadrupole_coupling_size_MHz": 32.5, "highest_NQR_line_MHz": 5.38}, "Ca": {"Vzz_1e21_V_per_m2": 0.0}}}, "structure": {"cell": {"a": 7.655}, "sites": [["Ba", "1a", 0, 0, 0], ["Sr", "6f", 0.2535, 0, 0.5], ["Ca", "1b", 0.5, 0.5, 0.5]], "relaxed_in": "r²SCAN", "starting_structure": "a calculated one from the Alexandria database"}, "ground_state": {"method": "r²SCAN", "program": "dft", "energy_above_hull_meV_per_atom": 66, "magnetic_order": "none"}, "notes_on_the_results": {"notes": ["The remaining notes are on the crystal's structure and ground state.", "Another structure of this formula, one from Alexandria in space group C2/m, lies 40 meV per atom below the crystal."]}, "run_times": {"this_property": ["r²SCAN single point with electric field gradients (8 atoms, 1,024 k-points): 6 s on 16 vCPUs (AMD EPYC).", "r²SCAN single point with electric field gradients (8 atoms, 432 k-points): 15 s on 4 vCPUs (Intel Xeon).", "Together these used 2.6 vCPU-minutes."]}}